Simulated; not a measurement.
{"formula": "Y2BiO5", "space_group": "P2_1/c", "property": "surface energy and work function", "of": {"face": "(1 0 2)", "terminations": ["6 O (out of 10 O), with YBi at 1.17 Å beneath it as cut", "4 O (out of 10 O), with YBi at 1.15 Å beneath it as cut"]}, "method": {"name": "r²SCAN on a slab", "program": "dft", "known_error": "In our r²SCAN tests, work functions were 0.2 eV too low on average and up to 0.7 (37 faces of 16 crystals), and five elements' mean surface energies within 21% of measurement; compounds' are untested."}, "notes": ["The surface stress is rough: in our test on one face of a metal, it went from 0.8 to 1.9 N/m with the mesh and the thickness.", "The cut shares one plane's atoms unevenly between the two sides, and a face that ends in a whole plane can have very different values.", "The cut breaks 17.7 Y–O (2.17 to 2.60 Å) and 7.6 Bi–O (2.15 to 2.42 Å) bonds per nm², for the two new faces together.", "The slab's two sides differ, so its energy and stress are their means, and any pair of numbers is in the order of the terminations.", "The slab is bare and stoichiometric. A learned potential (PET-OMat) chose its cut and starting positions, from which r²SCAN relaxed it, with its middle held. A reconstruction may have been missed, and no other thickness was tried.", "The values leave out spin–orbit coupling."], "caution": "Some of these results are doubtful; see the notes after them.", "structure": {"cell": {"a": 9.365, "b": 7.313, "c": 6.683, "beta": 106.54}, "sites": [["Y", "4e", 0.0065, 0.1253, 0.2402], ["Y", "4e", 0.3408, 0.1295, 0.0418], ["Bi", "4e", 0.3313, 0.6189, 0.0568], ["O", "4e", 0.099, 0.127, 0.9463], ["O", "4e", 0.0993, 0.6202, 0.9709], ["O", "4e", 0.283, 0.6403, 0.3597], ["O", "4e", 0.2834, 0.1109, 0.3468], ["O", "4e", 0.4794, 0.1203, 0.7681]], "relaxed_in": "r²SCAN", "starting_structure": "a calculated one from the Alexandria database", "slab": {"atoms": 128, "thickness_A": 11.1, "surface_cell": {"a": 7.31, "b": 21.6, "gamma": 90.0}}}, "values": {"mean_surface_energy_J_per_m2": null, "work_function_eV": [6.0, 5.85], "mean_tensile_surface_stress_averaged_over_directions_N_per_m": 2.0, "outer_atoms_move_out_from_slab_middle_A": [{"O": {"least": -1.22, "greatest": -0.01}}, {"O": {"least": -0.68, "greatest": -0.31}}]}, "ground_state": {"method": "r²SCAN", "program": "dft", "energy_above_hull_meV_per_atom": 101, "magnetic_order": "none"}, "notes_on_the_results": {"notes": ["Relaxed in a learned potential, the crystal would itself distort in this face's cell. That may have lowered the surface energy by up to 0.16 J/m², so it isn't given as a value. The slab's free planes may have distorted too, so its other values are less sure.", "Relaxing forms new O–O bonds of 1.48 Å.", "It moves O atoms by up to 2.7 Å, so the values are of a face that has rearranged, and may no longer end as it was cut.", "The slab has a gap of 0.14 eV, at whose middle the Fermi level is taken.", "The remaining notes are on the crystal's structure and ground state.", "The ground state's bands, in r²SCAN, touch or overlap only slightly, and that functional can close a real gap."]}, "run_times": {"this_property": ["The learned potential PET-OMat, first guess at the structure, which DFT may not use (32 atoms): 14 s on 4 vCPUs (AMD EPYC).", "The learned potential PET-OMat, screening and relaxations of candidate slabs, 6 runs: from 9 s (at most 128 atoms) to 16 min (at most 128 atoms, 14 faces) on 16 vCPUs, summing to 32 min.", "r²SCAN relaxation in a fixed cell, 6 runs (cell with vacuum): from 2.9 min (96 atoms, 12 k-points, 8 steps) to 21 min (128 atoms, 10 k-points, 28 steps) on 16 vCPUs (AMD EPYC), summing to 44 min.", "r²SCAN single point, 9 runs: from 81 s (32 atoms, 540 k-points) to 6.3 min (160 atoms, 16 k-points, cell with vacuum) on 16 vCPUs, summing to 33 min.", "r²SCAN single point with band energies, 4 runs (cell with vacuum): from 4.1 min (96 atoms, 30 k-points, bands at 14 k-points) to 8.5 min (160 atoms, 16 k-points, bands at 14 k-points) on 16 vCPUs (AMD EPYC), summing to 24 min.", "Together these used 35 vCPU-hours.", "These runs were for 6 cuts of its faces together."]}}